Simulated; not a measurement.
{"formula": "SrCaTi2O6", "space_group": "Pmc2_1", "property": "electronic permittivity and Born charges", "method": {"name": "HSE06 perturbation theory, with the ions held, on the structure from r²SCAN", "program": "dft", "known_error": "In our tests of HSE06 on 19 crystals without moments, the electronic permittivity was typically 2% from the measured one, and at worst 35% too low."}, "notes": ["The indices and the reflectance, at normal incidence, hold well below the gap and above the vibrations, and the polarisability is by Clausius and Mossotti's relation. A single permittivity is a mean over directions, and the single index and the reflectance follow from the mean electronic permittivity. The principal indices are listed lowest first, and the birefringence is their spread.", "Tensors have x along a and y in the plane of a and b, and a Born tensor is that of the atom at its site's listed position, with a row for each direction of the field. An element's sites are numbered in the structure's order.", "The structure's stability wasn't tested in HSE06.", "The remaining notes are on the crystal's structure and ground state.", "The gap in r²SCAN is typically 20 to 30% too narrow, by our tests."], "values": {"electronic_permittivity": 4.92, "refractive_index": 2.22, "principal_refractive_indices": [2.197, 2.228, 2.229], "birefringence": 0.032, "reflectance_below_the_gap": 0.143, "electronic_polarisability_Å3_per_formula_unit": 15.7, "electronic_permittivity_tensor": [[4.97, 0, 0], [0, 4.96, 0], [0, 0, 4.83]], "born_charges_e": [{"site": "Sr", "mean": 2.51, "tensor": [[2.49, 0, 0], [0, 2.55, 0.18], [0, 0.09, 2.48]]}, {"site": "Ca", "mean": 2.46, "tensor": [[2.41, 0, 0], [0, 2.51, 0.01], [0, 0.17, 2.45]]}, {"site": "Ti", "mean": 6.45, "tensor": [[6.58, 0.44, -0.14], [-0.5, 6.53, -0.34], [-0.07, 0.25, 6.23]]}, {"site": "O1", "mean": -3.01, "tensor": [[-5.17, 0, 0], [0, -2.0, 0], [0, -0.08, -1.86]]}, {"site": "O2", "mean": -3.02, "tensor": [[-5.35, 0, 0], [0, -1.89, 0.05], [0, -0.05, -1.83]]}, {"site": "O3", "mean": -2.97, "tensor": [[-1.92, -0.08, 0.01], [-0.1, -3.6, 1.61], [0.02, 1.62, -3.39]]}, {"site": "O4", "mean": -2.94, "tensor": [[-1.86, 0.09, -0.07], [0.12, -3.51, 1.66], [-0.08, 1.58, -3.45]]}]}, "structure": {"cell": {"a": 7.712, "b": 5.474, "c": 5.499}, "sites": [["Sr", "2a", 0, 0.2512, 0], ["Ca", "2b", 0.5, 0.2449, 0.0496], ["Ti", "4c", 0.255, 0.2541, 0.5239], ["O", "2a", 0, 0.2049, 0.5101], ["O", "2b", 0.5, 0.3168, 0.4894], ["O", "4c", 0.2286, 0.4738, 0.2286], ["O", "4c", 0.287, 0.0289, 0.783]], "relaxed_in": "r²SCAN", "starting_structure": "a calculated one from the Alexandria database"}, "ground_state": {"method": "r²SCAN", "program": "dft", "energy_above_hull_meV_per_atom": 13, "magnetic_order": "none"}, "run_times": {"this_property": ["HSE06 single point (20 atoms, 24 k-points): 26 s on 16 vCPUs (AMD EPYC).", "HSE06 DFPT permittivity and Born charges with their ground state (20 atoms, 24 k-points, further k-points of its own for the field's response): 2.0 min on 16 vCPUs (AMD EPYC).", "Together these used 39 vCPU-minutes."]}}